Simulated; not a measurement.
{"formula": "Bi2CrO6", "space_group": "Aea2", "property": "second-order optical susceptibility", "method": {"name": "r²SCAN perturbation theory to third order, for the electrons at low frequency with the ions held", "program": "The DFT code, with our own scripts for the figures over directions", "known_error": "In our tests on 17 crystals with gaps over 1.5 eV in r²SCAN, a main entry was typically 15% from the one measured with infrared light and at worst 3 times it, in NaNO₂, and small entries were far rougher."}, "notes": ["The response has local fields but no excitons, and keeps r²SCAN's own gap, which is about 1.9 eV on its k-mesh, though a mesh can miss the band edges.", "d is half of χ⁽²⁾, in Voigt's notation with x, y and z along a, b and c. Symmetry, and Kleinman's at low frequency, gives the entries that aren't listed, and all change sign in the inverted crystal.", "A powder's d is Kurtz and Perry's root mean square over orientations, which ignores phase matching. The largest d is a size, without its sign.", "Where a cation has a lone pair, as Pb, Bi and Sn can, r²SCAN can greatly overstate the polar distortion, as it did in PbTiO₃ and Sn₂P₂S₆.", "The tests that give the known error had no compound of Bi.", "The values leave out spin–orbit coupling.", "The remaining notes are on the crystal's structure and ground state.", "The gap in r²SCAN is typically 20 to 30% too narrow, by our tests."], "structure": {"cell": {"a": 5.766, "b": 15.079, "c": 5.73}, "sites": [["Bi", "8b", 0.0161, 0.1693, 0], ["Cr", "4a", 0, 0, 0.5092], ["O", "8b", 0.1426, 0.0769, 0.6622], ["O", "8b", 0.1708, 0.4399, 0.8475], ["O", "8b", 0.2296, 0.248, 0.2776]], "relaxed_in": "r²SCAN", "starting_structure": "a guess, made by putting other elements into another crystal's structure, and relaxing or resizing it with learned potentials"}, "values": {"powder_d_pm_per_V": 6.56, "largest_d_with_pump_and_harmonic_polarised_alike_pm_per_V": 10.7, "light_polarised_for_that_d": "at θ = 43° from z and φ = 90° from x", "d_pm_per_V": {"d33": 8.31, "d32": 7.34, "d31": 0.17}, "refractive_indices_for_light_polarised": {"along a": 2.487, "along b": 2.602, "along c": 2.49}, "miller_ratio_pm_per_V": 0.042}, "ground_state": {"method": "r²SCAN", "program": "dft", "energy_above_hull_meV_per_atom": 24, "magnetic_order": "none"}, "notes_on_the_results": {"notes": ["Miller's ratio is the powder's d over the cube of the mean linear susceptibility. The run bounds its own numerical error at 0.01 pm/V in an entry of d."]}, "run_times": {"this_property": ["r²SCAN DFPT Raman tensors and χ⁽²⁾ with their ground state (18 atoms, 4×4×4 k-mesh, further k-points of its own for the field's response): 4.2 min on 16 vCPUs (Intel Xeon)."]}}